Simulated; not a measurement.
{"formula": "MnNi5Zn4", "space_group": "P4/mmm", "property": "relaxed structure and formation energy", "method": {"name": "r²SCAN", "program": "dft", "known_error": "On magnetic metals in our tests, it missed measured formation enthalpies by 0.08 eV per atom and volumes by 2% on average. Its competing phases and elements may have used any of our builds. Put on one zero, their energies agreed within 0.13 meV per atom in nine of ten, but about one magnetic run in fifty ended in another state."}, "notes": ["A learned potential took the relaxation's first steps, and DFT finished it. No distortion of lower symmetry was looked for, except any that an order of spins or orbitals brings, so the crystal may be unstable against one.", "The hull is built from a list of measured and predicted phases of these elements, in the same method. Most of those were relaxed by a learned potential and then loosely by DFT, which in a few left the potential's cell as it was.", "In our tests the cohesive energies of 22 transition metals missed by 0.4 eV per atom on average, and a compound carries its elements' errors in proportion.", "The states at the Fermi level are averaged over about 0.1 eV.", "A label such as Ni1 counts that element's sites, in the structure's order.", "The formation energy is relative to antiferromagnetic δ-Mn (lower in r²SCAN than its usual form), ferromagnetic fcc Ni and hcp Zn.", "Our list of phases has no other structure of this formula, so none was compared.", "r²SCAN can give a metal moments that are too large, or that the real one lacks, and can choose the wrong order."], "caution": "Some of these results are doubtful; see the notes after them.", "values": {"formation_energy_eV_per_atom": -0.248, "energy_above_hull_meV_per_atom": 16, "cohesive_energy_eV_per_atom": 3.49, "band_gap_eV": 0.0, "states_at_fermi_level_per_eV_per_atom": 0.37, "unenhanced_sommerfeld_coefficient_mJ_per_K2_per_mol_of_atoms": 0.88, "density_g_per_cm3": 8.63, "volume_Å3_per_atom": 11.73, "magnetic_order": "ferromagnetic", "kind_of_order_is_decided_in_this_method": false, "net_moment_μB_per_formula_unit": 5.54, "dimensions_of_bonding": 3, "is_polar": false, "nearest_neighbours_Å": {"Ni–Zn": 2.47, "Mn–Ni": 2.5}, "neighbours": {"Mn": "8 Ni at 2.50 Å, 4 Mn at 2.87 Å and 2 Zn at 2.88 Å", "Ni1": "8 Zn at 2.47 Å and 6 Ni (2 at 2.81 and 4 at 2.87 Å)", "Ni2": "4 Zn at 2.48 Å, 4 Mn at 2.50 Å and 6 Ni (1 at 2.85, 4 at 2.87 and 1 at 2.90 Å)", "Ni3": "8 Zn (4 at 2.47 and 4 at 2.48 Å) and 6 Ni (1 at 2.81, 1 at 2.85 and 4 at 2.87 Å)", "Zn1": "8 Ni at 2.48 Å, 5 Zn (1 at 2.82 and 4 at 2.87 Å) and 1 Mn at 2.88 Å", "Zn2": "8 Ni at 2.47 Å and 6 Zn (1 at 2.81, 1 at 2.82 and 4 at 2.87 Å)"}, "lowest_mixture_of_other_formulas": [{"formula": "NiZn", "space_group": "P4/mmm", "share_of_atoms": 0.6, "formation_energy_eV_per_atom": -0.254, "structure_is_from": "the Materials Project"}, {"formula": "MnNi2Zn", "space_group": "Fm-3m", "share_of_atoms": 0.4, "formation_energy_eV_per_atom": -0.28, "structure_is_from": "the Materials Project"}], "energy_above_that_mixture_meV_per_atom": 16}, "structure": {"cell": {"a": 2.874, "c": 14.209}, "sites": [["Mn", "1a", 0, 0, 0], ["Ni", "1d", 0.5, 0.5, 0.5], ["Ni", "2h", 0.5, 0.5, 0.1019], ["Ni", "2h", 0.5, 0.5, 0.3022], ["Zn", "2g", 0, 0, 0.2025], ["Zn", "2g", 0, 0, 0.401]], "relaxed_in": "r²SCAN", "before_relaxation": {"source": "a calculated one from the Alexandria database", "space_group": "P4/mmm", "cell": {"a": 2.946, "c": 13.977}, "sites": [["Mn", "1a", 0, 0, 0], ["Ni", "1d", 0.5, 0.5, 0.5], ["Ni", "2h", 0.5, 0.5, 0.0992], ["Ni", "2h", 0.5, 0.5, 0.3], ["Zn", "2g", 0, 0, 0.1998], ["Zn", "2g", 0, 0, 0.3999]]}}, "notes_on_the_results": {"notes": ["The relaxed crystal is itself among the listed phases, one from Alexandria.", "The magnetic order is undecided, since the lowest states are too close to rank with confidence."]}, "run_times": {"relaxation_and_ground_state": ["The learned potential PET-OMat, first guess at the structure, which DFT may not use (10 atoms): 13 s on 4 vCPUs (AMD EPYC).", "r²SCAN single point, 7 runs (10 atoms, spin-polarised): from 13 s (72 k-points) to 31 s (784 k-points) on 4 vCPUs (AMD EPYC), summing to 2.5 min.", "r²SCAN single point, 11 runs (spin-polarised): from 12 s (20 atoms, 196 k-points, light settings) to 1.7 min (40 atoms, 128 k-points, light settings) on 16 vCPUs, summing to 7.1 min.", "r²SCAN relaxation, 3 runs (10 atoms, spin-polarised): from 18 s (864 k-points, 4 steps) to 24 s (784 k-points, 6 steps) on 16 vCPUs (AMD EPYC), summing to 61 s.", "r²SCAN single point (20 atoms, 392 k-points, spin-polarised): 4.2 min on 16 vCPUs (AMD EPYC).", "r²SCAN single point with band energies (10 atoms, 784 k-points, bands at 198 k-points, spin-polarised): 21 s on 16 vCPUs (AMD EPYC).", "Together these used 3.6 vCPU-hours."]}}